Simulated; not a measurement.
{"material": "amorphous Sn₈₀Zn₂₀ oxide", "nominal_atomic_percent": {"O": 64.29, "Sn": 28.57, "Zn": 7.14}, "how_its_cells_were_made": "The learned potential PET-MAD-S 1.6 cooled 6 melts of about 98 atoms (starting temperature 3100 to 4100 K) at 76 to 210 K/ps, with its pressure corrected to DFT's, to 45% of their starting temperature, and then to 300 K in a few ps. VASP, in r²SCAN+rVV10 without spin, then relaxed each glass's atoms and volume at 0 K. Springs kept the hot anions from pairing. So fast a quench leaves more disorder than a real glass has, and the composition may really crystallise or unmix.", "cell": "Number 4 of 6. One cell's values scatter about the glass's.", "atoms_in_the_cell": {"O": 63, "Sn": 28, "Zn": 7}, "structure": {"method": "A learned potential's quench, last relaxed in r²SCAN+rVV10 by our DFT code.", "cubic_cell_side_angstrom": 10.663, "positions_angstrom": {"O": [[2.06, 5.92, 0.39], [5.05, 8.74, 8.33], [7.52, 8.83, 6.31], [4.57, 5.56, 8.92], [8.67, 2.25, 5.58], [9.39, 5.04, 6.23], [6.64, 0.8, 10.57], [5.06, 7.6, 5.9], [2.01, 0.46, 8.14], [2.48, 0.72, 2.63], [4.02, 5.22, 6.09], [9.99, 0.63, 7.17], [7.1, 6.03, 5.66], [9.07, 4.69, 3.82], [4.61, 5.19, 0.9], [6.16, 3.74, 6.4], [8.53, 3.62, 8.37], [6.37, 0.46, 5.39], [2.79, 8.37, 1.14], [6.87, 3.65, 10.24], [3.05, 7.2, 3.38], [0.85, 2.97, 6.25], [5.28, 2.41, 8.58], [8.71, 7.37, 3.89], [5.04, 10.27, 1.64], [7.15, 6.16, 8.37], [4.04, 10.58, 9.74], [9.45, 6.88, 9.26], [4.28, 2.49, 0.89], [1.46, 0.15, 5.24], [0.41, 5.66, 2.81], [10.06, 4.75, 10.65], [7.92, 5.57, 1.15], [0.47, 8.22, 3.79], [10.09, 0.16, 2.15], [5.76, 7.09, 3.06], [0.59, 2.52, 3.74], [5.23, 7.96, 0.36], [10.3, 7.98, 1.36], [10.2, 7.67, 6.54], [2.98, 3.31, 9.23], [2.34, 8.4, 6.4], [9.54, 10.34, 4.78], [3.37, 2.43, 5.94], [7.11, 0.46, 7.88], [9.58, 2.62, 1.52], [4.41, 9.66, 4.06], [0.91, 5.24, 8.36], [0.42, 2.7, 9.0], [0.04, 9.37, 9.25], [6.29, 4.15, 3.73], [4.01, 0.07, 6.72], [1.45, 0.84, 0.19], [7.64, 8.8, 9.3], [9.07, 1.1, 9.93], [4.65, 1.77, 3.82], [1.4, 5.81, 5.36], [1.57, 3.42, 1.26], [3.26, 4.25, 3.75], [2.43, 7.77, 9.01], [7.24, 9.36, 3.5], [8.21, 9.5, 1.17], [7.36, 1.54, 2.68]], "Sn": [[3.5, 1.83, 7.85], [10.59, 1.46, 5.3], [10.21, 6.37, 4.82], [8.23, 5.21, 9.78], [0.74, 1.68, 1.94], [5.66, 5.78, 7.12], [6.05, 0.33, 3.42], [6.83, 7.73, 4.65], [3.13, 9.37, 8.06], [3.44, 0.69, 0.83], [10.36, 3.89, 7.52], [4.74, 3.57, 4.88], [7.34, 2.02, 9.03], [9.57, 4.59, 1.92], [8.38, 0.93, 1.15], [1.38, 7.25, 2.09], [8.15, 0.2, 6.22], [3.7, 6.85, 10.29], [1.3, 4.22, 10.09], [0.22, 0.69, 9.08], [3.14, 6.88, 5.35], [3.27, 0.59, 4.7], [9.34, 9.11, 2.98], [9.29, 8.57, 10.38], [7.79, 4.08, 5.19], [5.95, 9.62, 9.97], [4.83, 3.77, 10.05], [4.44, 8.41, 2.36]], "Zn": [[3.34, 3.93, 1.92], [8.35, 7.64, 7.65], [5.66, 9.62, 6.64], [0.57, 9.1, 5.64], [6.22, 5.38, 2.15], [1.61, 3.96, 4.68], [0.62, 7.17, 8.19]]}}, "density": {"method": "The volume that VASP's r²SCAN+rVV10 gave after the learned potential's quench.", "known_error": "It was 4% from the measured density (root mean square) in 45 oxide glasses and dense films.", "g_per_cm3": 6.56}, "thermal_conductivity": {"method": "Calculated by the harmonic theory of Allen and Feldman, in r²SCAN+rVV10 without spin, by our plane-wave PAW DFT code. That relaxed the cell's atoms again at its volume, to 0.003 eV/Å, and found its force constants by perturbation theory, at 500 eV and Γ. They were interpolated to 4×4×4 wavevectors, with the long-ranged forces of the Born charges. A mode's diffusivity sums its couplings to the others by the heat flux, and we gave that sum's delta function a Gaussian's standard deviation of 1.1 meV, which is four spacings of the lower half of the modes. The modes have Bose–Einstein statistics, and the structure is frozen at every temperature. Anharmonicity, the long free paths of sound waves, any electrons' heat and a film's interfaces are left out.", "known_error": "It usually reads low, and it failed its check on films. For about 55 bulk oxide glasses at room temperature, it gave a median 0.8 of the measured value, and 0.65 to 1.1 for eight in ten. About a quarter of those were measured as diffusivities, which we multiplied by our own heat capacities. For 19 oxide and nitride films the median was 0.8 too, but that range was 0.5 to 1.6, and it predicted the changes between one laboratory's films no better than assuming none. In–Zn and In–Ga–Zn oxides read 0.45 to 0.75, and no oxide of Hf or Zr could be checked. Other temperatures are nearly unchecked, and the cold values can be much lower still, as Si₃N₄'s was at 100 K.", "at_300_k_w_per_m_k": 0.867, "along_x_y_and_z_at_300_k_w_per_m_k": [0.94, 0.757, 0.904], "by_temperature_w_per_m_k": {"100 K": 0.464, "150 K": 0.623, "200 K": 0.734, "250 K": 0.812, "300 K": 0.867, "400 K": 0.934, "500 K": 0.972, "600 K": 0.994}}, "dielectric_response": {"method": "Perturbation theory in r²SCAN+rVV10 by our DFT code, on a shifted 2×2×2 mesh, with the ions' part from the harmonic modes at Γ. One soft mode can dominate that part in a cell.", "known_error": "These weren't themselves checked against measurements. In 356 oxide cells both constants were a median 2% above those of a method in VASP, whose static constant erred by about 25% against measured oxides. That one was 1.6 to 1.8 times too high for five of nine films with much La or Zr, and only 0.4 to 0.6 of the four highest measured constants, those of Nb₂O₅, SrTa₂O₆, LaLuO₃ and a bismuth borate.", "electronic_dielectric_constant": 4.32, "static_dielectric_constant": 14.7, "mean_born_charges_e": {"O": -2.08, "Sn": 4.11, "Zn": 2.3}}, "notes_on_the_results": {"remarks": ["1 of the 6 melts showed Bragg peaks at first, and ended amorphous only when cooled again, faster."]}, "run_times": ["r²SCAN+rVV10 relaxation, perturbation theory with a field and Allen–Feldman sums in our DFT code (98 atoms): 679 s on 16 vCPUs (AMD EPYC)."]}